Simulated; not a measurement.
{"formula": "C6H4O2N2", "space_group": "P-1", "property": "Bader charges", "method": {"name": "r²SCAN+rVV10, with Bader's analysis of the density", "program": "our DFT code", "known_error": "In our tests on over 100 crystals, our DFT code's and VASP's mean charges of an element differed by 0.01 e in the median, and by about 0.3 e at most, in perchlorates, where our DFT code's match a calculation with all the electrons."}, "notes": ["Sites are numbered by element in the order of the structure's list, and are given only where an element's atoms differ by 0.05 e or more.", "A Bader charge is not an oxidation state: in a salt it's usually smaller, and in an alloy it also counts how the atoms share the space.", "Our own script averages the atoms' charges, and gives any maximum of the density on a bond between two like atoms of a non-metal or metalloid to those atoms.", "The remaining notes are on the crystal's structure and ground state.", "In a crystal of molecules, the gap in r²SCAN+rVV10 was typically 35 to 45% narrower than by G₀W₀ in our tests."], "values": {"mean_charges_e": {"C": 0.16, "H": 0.1, "O": -0.42, "N": -0.27}, "charges_of_unlike_sites_e": {"C1": 0.43, "C2": -0.02, "C3": 0.01, "C4": 0.01, "C5": 0.56, "C6": -0.02, "O1": -0.49, "O2": -0.35, "N1": -0.02, "N2": -0.52}, "mean_basin_volumes_Å3": {"C": 9.9, "H": 6.4, "O": 15.0, "N": 12.0}}, "structure": {"cell": {"a": 6.554, "b": 7.179, "c": 7.492, "alpha": 115.45, "beta": 97.68, "gamma": 110.8}, "sites": [["C", "2i", 0.0403, 0.4051, 0.168], ["C", "2i", 0.1113, 0.965, 0.2312], ["C", "2i", 0.1231, 0.1587, 0.8703], ["C", "2i", 0.2012, 0.7224, 0.9377], ["C", "2i", 0.2031, 0.3496, 0.0775], ["C", "2i", 0.2725, 0.9069, 0.1367], ["H", "2i", 0.1783, 0.1122, 0.3899], ["H", "2i", 0.2435, 0.1146, 0.797], ["H", "2i", 0.3188, 0.6717, 0.8638], ["H", "2i", 0.4561, 1.013, 0.2273], ["O", "2i", 0.1166, 0.7166, 0.5037], ["O", "2i", 0.4034, 0.649, 0.3863], ["N", "2i", 0.1616, 0.5926, 0.36], ["N", "2i", 0.4189, 0.4951, 0.2088]], "relaxed_in": "r²SCAN+rVV10", "starting_structure": "a measured one from the Crystallography Open Database"}, "ground_state": {"method": "r²SCAN+rVV10", "program": "our DFT code", "energy_above_hull_meV_per_atom": 565, "magnetic_order": "none"}, "notes_on_the_results": {"notes": ["The remaining notes are on the crystal's structure and ground state.", "Another structure of this formula, a measured one (COD 2101803) in space group Fdd2, made of separate C₆H₄O₂N₂ molecules whose atoms are bonded differently, lies 161 meV per atom below the crystal."]}, "run_times": {"this_property": ["Our DFT code, r²SCAN+rVV10 single point with Bader charges (28 atoms, 150 k-points): 15 s on 16 vCPUs (AMD EPYC)."]}}